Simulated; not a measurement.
{"formula": "La2Rh4Sb3Te", "space_group": "P-4m2", "property": "magnetic moments under pressure", "method": {"name": "r²SCAN, from cells of slightly less and more volume with the shape and atoms relaxed, at 0 K", "program": "dft", "known_error": "In our tests of r²SCAN on three strongly magnetic metals, the net moment's fall with pressure was within 12% of the measured one in two of them, but three times too small in YFe₂, and in 29 crystals whose d ln m/d ln V was 1 or more, another meta-GGA found no magnetic order in half, and typically differed by a factor of two in the rest."}, "notes": ["The values leave out spin–orbit coupling.", "The remaining notes are on the crystal's structure and ground state.", "The magnetic orders were compared without spin–orbit coupling, which is strong on Rh, and can change which is lowest."], "caution": "Some of these results are doubtful; see the notes after them.", "structure": {"cell": {"a": 4.606, "c": 10.361}, "sites": [["La", "2g", 0, 0.5, 0.2444], ["Rh", "1a", 0, 0, 0], ["Rh", "1b", 0.5, 0.5, 0], ["Rh", "2g", 0, 0.5, 0.6188], ["Sb", "1c", 0.5, 0.5, 0.5], ["Sb", "2g", 0, 0.5, 0.8693], ["Te", "1d", 0, 0, 0.5]], "relaxed_in": "r²SCAN", "starting_structure": "a calculated one from the Alexandria database"}, "values": {"log_moment_slope_with_log_volume": 2.52, "hydrostatic_bulk_modulus_GPa": 119}, "ground_state": {"method": "r²SCAN", "program": "dft", "energy_above_hull_meV_per_atom": 83, "magnetic_order": "antiferromagnetic", "kind_of_order_is_decided_in_this_method": false}, "notes_on_the_results": {"notes": ["With 2% less and more volume (steps of 0.02 in ln V), and the shape and atoms relaxed, in the same magnetic order, the pressure changes by +2.49 and −2.26 GPa, which is a bulk modulus of 119 GPa. Each 1% of volume changes a by 0.36% and c by 0.27%.", "The integral of the spin density's size, which is 0.11 μB per atom, changes by −4.72% when squeezed and by +5.37% when stretched, so d ln m/d ln V is 2.52.", "Its elastic constants didn't settle whether the structure is mechanically stable, and these results are for it with its symmetry kept.", "The remaining notes are on the crystal's structure and ground state.", "The magnetic order is undecided, since the lowest states are too close to rank with confidence. DFT often gives a metal weak moments that the real one lacks, so this one's may not be real."]}, "run_times": {"this_property": ["r²SCAN relaxation in a fixed cell, 7 runs (20 atoms, 256 k-points, spin-polarised): from 39 s (3 steps) to 4.3 min (4 steps) on 16 vCPUs, summing to 11 min."]}}